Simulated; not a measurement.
{"series": "Knocking Al, kicked with one shared ligand, off bare Al(110), along the normal, after a modification (6 in the cell, or 6.7 per nm²)", "what_changes": "the modifier, and with it the site", "about": "These values are gathered from the members' own records, and the series may have further members that aren't given here. A pair of members is compared in the methods that have both. The methods disagree on it if two put it in opposite orders, each by more than any stated margin, and it's otherwise too close to tell if one is within that margin. Signs are counted likewise. A percentage is null where the mean size is within the margin. Agreement between methods doesn't show that they're right.", "quantities": [{"quantity": "the least kick that takes it off, in eV", "methods_and_checks": ["Molecular dynamics in r²SCAN in VASP, on few k-points, with each threshold found to within 3%. Where surfaces are compared, each has one site, chosen for its few bonds to the host, and beside a foreign atom if any is. It needn't be the easiest site. A group's atoms all get the same velocity, and the threshold for a recoil of just one of them could be quite different. A sample was searched again in other functionals. Three thresholds in r²SCAN were checked against electron-beam damage. A threshold's largest part is the energy to free an atom, which was checked by 24 elements' cohesive energies, without zero-point or spin–orbit terms. In r²SCAN those are a mean of 0.36 eV (6%) off, and the differences between elements 0.51 eV (25%), of which 94% have the right sign. The three thresholds meet the marks that were set beforehand, but those differences miss theirs, of 20%, so a comparison between elemental solids is rough."], "members": [{"member": "added Br: AlBr from atom 57, with 9 bonds to Al and Br", "note": "It probably has to squeeze past another atom.", "r²SCAN": 3.49}, {"member": "added F: AlF from atom 59, with 8 bonds to Al", "r²SCAN": 4.36}]}, {"quantity": "the frozen removal energy, in eV", "methods_and_checks": ["In VASP, on few k-points. The energy to take the kicked atoms far away with every atom frozen, theirs and the slab's, as single points on the r²SCAN structure. The slab and the free atoms are each neutral, and each the lowest that a few starting spins led to. The other methods start from r²SCAN's electronic states, and only rVV10 has long-range dispersion. Nothing relaxes, so it's more than a desorption energy. It can't be measured."], "members": [{"member": "added Br: AlBr from atom 57, with 9 bonds to Al and Br", "r²SCAN": 2.89, "r²SCAN+rVV10": 3.23, "PBEsol": 3.07, "RPBE": 1.96}, {"member": "added F: AlF from atom 59, with 8 bonds to Al", "r²SCAN": 4.17, "r²SCAN+rVV10": 4.38, "PBEsol": 3.98, "RPBE": 3.05}], "agreement": {"margin": 0.1, "all methods": {"on_each_member's_sign": {"agree": 2, "disagree": 0}, "on_each_pair's_order": {"agree": 1, "disagree": 0}}, "r²SCAN+rVV10 against r²SCAN": {"on_each_member's_sign": {"agree": 2, "disagree": 0}, "on_each_pair's_order": {"agree": 1, "disagree": 0}, "mean_difference": 0.275, "mean_absolute_difference_as_percent_of_the_mean_size": 7.8, "mean_absolute_difference_in_changes_between_members_as_percent_of_their_mean_size": 10.2}, "PBEsol against r²SCAN": {"on_each_member's_sign": {"agree": 2, "disagree": 0}, "on_each_pair's_order": {"agree": 1, "disagree": 0}, "mean_difference": -0.005, "mean_absolute_difference_as_percent_of_the_mean_size": 5.2, "mean_absolute_difference_in_changes_between_members_as_percent_of_their_mean_size": 28.9}, "RPBE against r²SCAN": {"on_each_member's_sign": {"agree": 2, "disagree": 0}, "on_each_pair's_order": {"agree": 1, "disagree": 0}, "mean_difference": -1.03, "mean_absolute_difference_as_percent_of_the_mean_size": 29.0, "mean_absolute_difference_in_changes_between_members_as_percent_of_their_mean_size": 14.8}}}]}